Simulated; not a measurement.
{"formula": "InAlMoO6", "space_group": "P4_2nm", "property": "refractive index and optical absorption", "method": {"name": "r²SCAN by independent particles, moved to HSE06's gap, without excitons, local fields, phonons or spin–orbit coupling", "program": "dft", "known_error": "In our tests on 54 crystals with direct gaps over 1.2 eV, it missed the refractive index measured below the gap by 3% on average, while Abbe numbers were about a quarter too high, and absorption near the edge was often only half the measured."}, "notes": ["The onsets share the error of HSE06's gap. In our tests on 25 oxides of early transition metals to which it gave 2 to 4 eV, HSE06 missed the measured gap, mostly an edge of absorption, by 0.4 eV on average, and was usually too wide.", "The remaining notes are on the crystal's structure and ground state.", "The gap in r²SCAN is typically 20 to 30% too narrow, by our tests."], "values": {"refractive_index_at_long_wavelengths": 2.33, "electronic_permittivity": 5.42, "refractive_index_at_589_nm": 2.47, "refractive_index_at_589_nm_by_polarisation": {"across c": 2.48, "along c": 2.45}, "birefringence_at_long_wavelengths": 0.006, "birefringence_at_589_nm": 0.027, "abbe_number": null, "onset_of_direct_absorption_at_1_per_μm_eV": 3.18, "onset_above_band_gap_eV": 0.65, "onset_of_direct_absorption_at_10_per_μm_eV": 3.54, "direct_absorption_at_589_nm_per_μm": 0, "efficiency_of_an_ideal_solar_cell_0.5_μm_thick_by_direct_absorption_percent": 2.8}, "structure": {"cell": {"a": 4.645, "c": 9.054}, "sites": [["In", "2a", 0, 0, 0], ["Al", "2a", 0, 0, 0.33], ["Mo", "2a", 0, 0, 0.6676], ["O", "4c", 0.1791, 0.1791, 0.4946], ["O", "4c", 0.2074, 0.2074, 0.1806], ["O", "4c", 0.2108, 0.2108, 0.8076]], "relaxed_in": "r²SCAN", "starting_structure": "a calculated one from the Alexandria database"}, "ground_state": {"method": "r²SCAN", "program": "dft", "energy_above_hull_meV_per_atom": 84, "magnetic_order": "none"}, "notes_on_the_results": {"notes": ["Every transition is moved up by 1.00 eV, which makes the least direct gap 2.53 eV, as in HSE06. That is also its band gap.", "The transition across r²SCAN's least direct gap, at Γ, is forbidden or nearly so: its Kane energy 2|p|²/m is under 0.01 eV. The first transition at that point whose mean Kane energy is 1 eV or more lies 1.46 eV higher.", "Direct absorption that is under 1 per μm, but can still matter in a thick piece, begins at the least direct gap of 2.53 eV.", "Some polarisation reaches 1 per μm at 3.16 eV, and at 3.38 eV all of them do, a spread of 0.22 eV. By axis, it is first reached at 3.16 eV across c and 3.38 eV along c.", "Up to 10 eV, the mean ε₂, smoothed by 0.1 eV, has a peak of 11 at 4.6 eV.", "The mean index rises by 0.1271 from 656 to 486 nm, for an Abbe number of 11.6, which doesn't count, since the crystal absorbs at or near those wavelengths.", "Sunlight (AM1.5G) offers 5.8 mA/cm² above the band gap of 2.53 eV, of which a film 500 nm thick on a mirror, with no reflection at its front, absorbs 1.4. With only the radiative loss of a perfect absorber with that gap, a film's efficiency would be 2.8%."]}, "run_times": {"this_property": ["HSE06 single point with band energies (18 atoms, 75 k-points, bands at 2 k-points): 26 s on 16 vCPUs (AMD EPYC).", "r²SCAN single point with independent-particle optics (18 atoms, 100 k-points, 50-point k-mesh for the optics, 123 bands, k·p interpolation between the k-points): 41 s on 4 vCPUs (AMD EPYC).", "r²SCAN single point with independent-particle optics (18 atoms, 100 k-points, 1 k-point for the optics, 35 empty bands): 18 s on 4 vCPUs (AMD EPYC).", "Together these used 11 vCPU-minutes."]}}